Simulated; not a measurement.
{"title": "On bare bixbyite Sc₂O₃(111), SO₂Cl₂ hands one Cl to one Sc atom, while the rest of it bonds to an O atom", "sort": "barrier of a ligand's transfer to an oxide", "process": "A model of a step in thermal atomic layer etching. Materials and reagents are varied systematically, so this pair needn't be a known or workable etch.", "equation": "O* + SO₂Cl₂ → O–SO₂Cl* + Cl*", "notation": "A star marks what is bound to the surface. Each gas is the one written molecule, though some would condense or form dimers, as those of Al and Ga do strongly.", "surface": "bare bixbyite Sc₂O₃(111). The reacting atom is one of the top Sc atoms, chosen for its low coordination. It starts with 5 O as neighbours. Only paths that hand the ligand to that atom were searched.", "series": [{"series": "On oxides, SO₂Cl₂ hands one Cl to a metal atom, while the rest of it bonds to an O atom", "what_changes": "the surface", "here": "bare bixbyite Sc₂O₃(111)"}, {"series": "On the (111) face of a bixbyite oxide, SO₂Cl₂ hands one Cl to a metal atom, while the rest of it bonds to an O atom", "what_changes": "the compound", "here": "Sc₂O₃"}, {"series": "On bare bixbyite Sc₂O₃(111), a reagent hands one Cl to one Sc atom, while the rest of it bonds to an O atom", "what_changes": "the reagent", "here": "SO₂Cl₂"}], "method": {"slab": "The slab was cut from the crystal, at r²SCAN+rVV10's lattice, as a stoichiometric and nonpolar one whose ending the learned potential PET-MAD chose. Both its sides were relaxed in r²SCAN+rVV10 before its lowest atoms were held. For this record DFT relaxed all but the 34 held atoms of the slab's 120 (Sc₄₈O₇₂), in a periodic cell of 13.88 by 13.88 Å at 60° (1.67 nm²) that is 25 Å high.", "dft": "Plane-wave PAW DFT, with a cutoff of 540 eV (around which the plane waves fade out), the Γ point alone, Gaussian smearing of 0.02 eV and a dipole correction. Each gas is one molecule in a box, at the same cutoff. Structures were converged on r²SCAN+rVV10's own forces, to 0.03 eV/Å unless a doubt says otherwise, by our optimiser, in which a learned potential only chooses the next point. Each energy is then a single point with a search for lower electronic states, magnetic ones included. The values in HSE06-D3(BJ), rev-vdW-DF2, RPBE and ωB97M-V are such single points on r²SCAN+rVV10's structures, and not those methods' own minima or saddles. RPBE has no dispersion term, so can put a state that dispersion binds, as it does a large adsorbed molecule, far too high.", "search": "Paths were searched with the potential PET-MAD (PET-MAD-S 1.6, learned from r²SCAN without spin), with D3(BJ) added. From 16 choices of reacting atoms it relaxed 194 poses with the bonds half made, tried to climb from 17 of them to saddles, and drove the bonds from 20 other starts, and found 9 paths, repeats included. The choices were of these sorts: S goes to a bridging O of the same Sc atom; S goes to a bridging O that isn't bonded to that Sc atom. 4 of the lowest paths were then tried in DFT. The record gives one that runs downhill from the gas if there is one, and otherwise the lowest, preferring those without side reactions. Each saddle has a negative curvature in DFT, and was followed down on both sides. A lower path, or another reaction altogether, may exist. Any barrier between the gas and the path's start wasn't searched for in DFT.", "zero_point_terms": "They are harmonic, from the vibrations of 13 atoms at and around the reacting bonds, with all the others held.", "warnings": "The optimiser's points go through the program's interface for dynamics, which can warn of a trajectory's energy whenever the search jumps to an unrelated structure. A real change of electronic state at a given structure shows against its single point, and is then listed as a doubt."}, "known_errors": ["This sort of step hasn't been checked against measurements on surfaces.", "A search with twice the effort and another seed led DFT to a highest saddle or a product over 0.1 eV lower in 8 of 28 repeated cases (by up to 1.19 eV), and to another sort of outcome in 3. On bare oxides alone, it found a lower one in 4 of 7. A finer k-mesh changed 14 cases' energies by 0.003 eV on average (0.4% of their mean size), and by at most 0.01.", "Molecules and crystals passed our check of the changes between like cases, against measured or tabulated enthalpies, which include the vibrations that these energies lack. r²SCAN+rVV10's mean errors, with their shares of the enthalpies' mean size, were 0.17 eV (5%) for 19 sublimations of halides, 0.10 eV (9%) for 13 gaseous dimers and adducts, 0.31 eV (33%) for 9 gas reactions that each exchange two to four F for Cl (half of it from InF₃ alone) and 0.33 eV (35%) for 4 reactions that form gaseous acetylacetonates. In the first two groups its values mostly lie above the enthalpies. On r²SCAN+rVV10's structures the four shares were 4, 8, 50 and 52% in HSE06-D3(BJ); 11, 10, 39 and 46% in rev-vdW-DF2; 43, 42, 41 and 53% in RPBE; 4, 5, 35 and 24% in ωB97M-V.", "Energies are electronic ones, extrapolated to no smearing, with no zero-point, thermal or entropy terms and no spin–orbit coupling. They hold for this slab and coverage, and the slab's size wasn't varied for this case.", "Products in which the halogen has also taken the site of one of the surface's O weren't sought, so the series leave out the few that turned up. "], "reacting_bonds": {"site_and_mechanism": "S goes to a bridging O of the same Sc atom", "bonds_to_form": ["Cl124–Sc23", "S121–O101"], "bonds_to_break": ["S121–Cl124"], "bonds_free_to_break_or_stay": ["O101–Sc23"]}, "outcome": "Two saddles were found on the path.", "values": [{"quantity": "barrier", "definition": "The energy of saddle 2 less that of the adsorbed complex. It's the path's largest rise from a minimum to a later saddle. The path itself starts 0.18 eV above the latter, and no barrier between those two was calculated. Each method takes its own largest such value, among the sound states that it calculated, so in HSE06-D3(BJ) it's from the adsorbed complex to saddle 1.", "eV": {"r²SCAN+rVV10": 0.52, "HSE06-D3(BJ)": 0.56, "rev-vdW-DF2": 0.58, "RPBE": 0.96, "ωB97M-V": 0.82}, "agreement": "The slab's 4 methods with dispersion span 0.30 eV, or 58% of r²SCAN+rVV10's value.", "zero_point_term_to_add_eV": {"r²SCAN+rVV10": 0.0}}, {"quantity": "saddle's energy from the gas", "definition": "The energy of saddle 2 less that of the reactants apart. It's negative where the saddle lies below the gas's level. Each method takes its own largest such value, among the sound states that it calculated, so in HSE06-D3(BJ) it's from the reactants apart to saddle 1.", "eV": {"r²SCAN+rVV10": -0.4, "HSE06-D3(BJ)": -0.48, "rev-vdW-DF2": -0.16, "RPBE": 1.02, "ωB97M-V": -0.21}, "agreement": "The slab's 4 methods with dispersion agree on the sign, and span 0.32 eV, or 80% of r²SCAN+rVV10's value. RPBE, without dispersion, has the opposite sign to r²SCAN+rVV10.", "zero_point_term_to_add_eV": {"r²SCAN+rVV10": 0.03}}, {"quantity": "reverse barrier", "definition": "The energy of saddle 2 less that of the path's end. It's the largest such rise on the way back from the path's end. Each method takes its own largest such value, among the sound states that it calculated, so in HSE06-D3(BJ) it's from the path's end to saddle 1.", "eV": {"r²SCAN+rVV10": 2.9, "HSE06-D3(BJ)": 3.06, "rev-vdW-DF2": 2.63, "RPBE": 2.73, "ωB97M-V": 3.19}, "agreement": "The slab's 4 methods with dispersion span 0.56 eV, or 19% of r²SCAN+rVV10's value.", "zero_point_term_to_add_eV": {"r²SCAN+rVV10": -0.02}}, {"quantity": "largest rise", "definition": "Each method's own largest rise from one state to a later one, between the reactants and the products, among the states that it calculated. In r²SCAN+rVV10 it's from the adsorbed complex to saddle 2.", "eV": {"r²SCAN+rVV10": 0.52, "HSE06-D3(BJ)": 0.56, "rev-vdW-DF2": 0.58, "RPBE": 1.02, "ωB97M-V": 0.82}, "agreement": "The slab's 4 methods with dispersion span 0.30 eV, or 58% of r²SCAN+rVV10's value.", "zero_point_term_to_add_eV": {"r²SCAN+rVV10": 0.0}}, {"quantity": "adsorption energy", "definition": "The energy of the adsorbed complex less that of the reactants apart. It's negative where the gas binds, before it reacts. Only places near the reacting sites were searched.", "eV": {"r²SCAN+rVV10": -0.92, "HSE06-D3(BJ)": -1.04, "rev-vdW-DF2": -0.74, "RPBE": 0.06, "ωB97M-V": -1.03}, "agreement": "The slab's 4 methods with dispersion agree on the sign, and span 0.30 eV, or 33% of r²SCAN+rVV10's value. RPBE, without dispersion, has the opposite sign to r²SCAN+rVV10.", "zero_point_term_to_add_eV": {"r²SCAN+rVV10": 0.02}}, {"quantity": "reaction energy", "definition": "The energy of the path's end less that of the reactants apart. It's negative where the step releases energy. The product is the minimum in which this path ends, and may not be the lowest.", "eV": {"r²SCAN+rVV10": -3.3, "HSE06-D3(BJ)": -3.53, "rev-vdW-DF2": -2.79, "RPBE": -1.71, "ωB97M-V": -3.4}, "agreement": "The slab's 4 methods with dispersion agree on the sign, and span 0.74 eV, or 22% of r²SCAN+rVV10's value. RPBE, without dispersion, has the same sign as r²SCAN+rVV10.", "zero_point_term_to_add_eV": {"r²SCAN+rVV10": 0.05}}, {"quantity": "reaction energy to the lowest product found", "definition": "The same equation's energy, to the lowest product of a separate search over sites and conformers, which a learned potential proposed and DFT relaxed. No path to that product was calculated. This case's series take this value. Its route or site: S goes to a bridging O that isn't bonded to that Sc atom. In it Sc23 is bonded to O74, O100, O101, O104 and O83; O105 is bonded to S121, Sc20, Sc37 and Sc41; S121 is bonded to O122, O123, O105, Cl125, Sc37 and Sc41; Cl124 is bonded to Sc22, Sc27 and Sc48. In that product the ligand is mainly on another metal atom than the reacting one.", "eV": {"r²SCAN+rVV10": -3.6, "HSE06-D3(BJ)": -3.82, "rev-vdW-DF2": -3.1, "RPBE": -2.1, "ωB97M-V": -3.78}, "agreement": "The slab's 4 methods with dispersion agree on the sign, and span 0.72 eV, or 20% of r²SCAN+rVV10's value. RPBE, without dispersion, has the same sign as r²SCAN+rVV10."}], "rate_constants": {"about": "log₁₀ of rates in s⁻¹ over one saddle at one site, by harmonic transition-state theory. Each takes its method's energies, and r²SCAN+rVV10's quantum vibrations of the atoms that the zero-point terms cover, with those under 50 cm⁻¹ raised to that. The spread is that of the methods with dispersion. It isn't the whole error, since tunnelling, other paths, anharmonic motion and the other atoms' entropy are left out. None is given where a barrier is too low for the theory, or from a molecule that the method binds by under 3kT. They haven't been checked against measurements, and aren't rates of growth or etching.", "tables": [{"of": "From the gas over saddle 2. It's for a free site and an ideal gas at 1 Torr, and holds while adsorbed molecules mostly desorb again. None is given where they would mostly fill the site.", "rates": [{"celsius": 150, "log10_per_second": {"r²SCAN+rVV10": 4.0, "HSE06-D3(BJ)": null, "rev-vdW-DF2": 1.1, "RPBE": -12.9, "ωB97M-V": 1.7}}, {"celsius": 250, "log10_per_second": {"r²SCAN+rVV10": 3.3, "HSE06-D3(BJ)": 4.2, "rev-vdW-DF2": 0.9, "RPBE": -10.4, "ωB97M-V": 1.4}, "spread_in_decades": 3.3}, {"celsius": 350, "log10_per_second": {"r²SCAN+rVV10": 2.8, "HSE06-D3(BJ)": 3.6, "rev-vdW-DF2": 0.8, "RPBE": -8.7, "ωB97M-V": 1.2}, "spread_in_decades": 2.8}]}, {"of": "From the adsorbed complex over saddle 2. The molecule can desorb instead, so this doesn't rank gases by how readily they react.", "rates": [{"celsius": 150, "log10_per_second": {"r²SCAN+rVV10": 5.8, "HSE06-D3(BJ)": 5.6, "rev-vdW-DF2": 5.1, "RPBE": null, "ωB97M-V": 2.2}, "spread_in_decades": 3.6}, {"celsius": 250, "log10_per_second": {"r²SCAN+rVV10": 7.0, "HSE06-D3(BJ)": 6.8, "rev-vdW-DF2": 6.4, "RPBE": null, "ωB97M-V": 4.1}, "spread_in_decades": 2.9}, {"celsius": 350, "log10_per_second": {"r²SCAN+rVV10": 7.8, "HSE06-D3(BJ)": 7.7, "rev-vdW-DF2": 7.3, "RPBE": null, "ωB97M-V": 5.4}, "spread_in_decades": 2.4}]}, {"of": "Backwards from the path's end over saddle 2.", "rates": [{"celsius": 150, "log10_per_second": {"r²SCAN+rVV10": -22.1, "HSE06-D3(BJ)": -23.7, "rev-vdW-DF2": -19.0, "RPBE": -20.1, "ωB97M-V": -25.6}, "spread_in_decades": 6.6}, {"celsius": 250, "log10_per_second": {"r²SCAN+rVV10": -15.6, "HSE06-D3(BJ)": -16.9, "rev-vdW-DF2": -13.0, "RPBE": -13.9, "ωB97M-V": -18.4}, "spread_in_decades": 5.4}, {"celsius": 350, "log10_per_second": {"r²SCAN+rVV10": -11.1, "HSE06-D3(BJ)": -12.2, "rev-vdW-DF2": -9.0, "RPBE": -9.8, "ωB97M-V": -13.5}, "spread_in_decades": 4.5}]}]}, "notes": ["The ligand lands beside the reacting atom, on Sc27, Sc22 and Sc48, and not Sc23."], "states": {"about": "All of these are r²SCAN+rVV10's, unless a key names another method. An atom's number is its place in the cell, and a bonded neighbour is any atom within about 1.3 times the sum of the covalent radii, which at a saddle can be a mere contact. Energies count from the surface before the step, with any arriving gas far away. An imaginary wavenumber is from DFT's curvature along a direction that the optimiser's model gave, so its size is a lower limit. Stiff vibrations are the harmonic ones above 1300 cm⁻¹, of the atoms around the reacting bonds alone. A slab's gap and edges are those of the whole thin slab at its k-points, surface states and underside included, so they aren't the material's own. Where a molecule has no bound empty level, its LUMO is a state of its box. The dipole is the whole cell's, and is positive where its positive end is on top.", "in_order": [{"state": "the surface before the step", "is": "a minimum", "lengths_Å": {"O101–Sc23": 2.09}, "bonded_neighbours_Å": {"Sc23": "O100 2.03, O74 2.04, O104 2.08, O101 2.09, O83 2.23", "O101": "Sc27 2.07, Sc33 2.08, Sc23 2.09"}, "bader_charges_e": {"Sc23": 2.08, "O101": -1.4}, "gap_eV": {"r²SCAN+rVV10": 4.13, "HSE06-D3(BJ)": 5.11}, "band_edges_from_the_vacuum_eV": {"r²SCAN+rVV10": {"highest_filled": -6.4, "lowest_empty": -2.26}, "HSE06-D3(BJ)": {"highest_filled": -7.08, "lowest_empty": -1.97}}, "dipole_e_Å": 0.0}, {"state": "the arriving gas", "is": "a molecule of SO₂Cl₂", "lengths_Å": {"S121–Cl124": 2.03}, "stiff_vibrations_per_cm": [1442], "bonded_neighbours_Å": {"S121": "O123 1.42, O122 1.42, Cl125 2.03, Cl124 2.03", "Cl124": "S121 2.03"}, "bader_charges_e": {"S121": 2.97, "Cl124": -0.21}, "homo_lumo_gap_eV": {"r²SCAN+rVV10": 4.77, "HSE06-D3(BJ)": 5.97}}, {"state": "the adsorbed complex", "is": "a minimum off the path, the lowest that was found with the gas whole, which may lie at another site", "energy_eV": -0.92, "lengths_Å": {"S121–Cl124": 1.99, "O122–Sc37": 2.5, "O123–Sc41": 2.53}, "stiff_vibrations_per_cm": [1352], "bonded_neighbours_Å": {"Sc37": "O105 2.01, O89 2.05, O104 2.08, O92 2.10, O91 2.22, O122 2.50", "Sc41": "O85 2.05, O105 2.06, O95 2.06, O70 2.09, O91 2.13, O123 2.53", "S121": "O122 1.43, O123 1.43, Cl124 1.99, Cl125 2.02", "O122": "S121 1.43, Sc37 2.50", "O123": "S121 1.43, Sc41 2.53", "Cl124": "S121 1.99"}, "bader_charges_e": {"Sc37": 2.09, "Sc41": 2.07, "S121": 2.93, "O122": -1.33, "O123": -1.33, "Cl124": -0.12, "sum over the atoms from the gas": -0.03}, "gap_eV": {"r²SCAN+rVV10": 1.66, "HSE06-D3(BJ)": 2.74}, "dipole_e_Å": 0.52, "other_bonds_since_the_reactants": "Sc37–O122 and Sc41–O123 formed"}, {"state": "the path's start", "is": "a minimum", "energy_eV": -0.75, "lengths_Å": {"Cl124–Sc23": 3.19, "S121–O101": 3.17, "S121–Cl124": 2.02, "O101–Sc23": 2.09}, "other_bonds_since_the_reactants": "Sc27–O122 formed"}, {"state": "saddle 1", "is": "a saddle", "energy_eV": -0.44, "lengths_Å": {"Cl124–Sc23": 2.81, "S121–O101": 2.26, "S121–Cl124": 2.08, "O101–Sc23": 2.12}, "angles_deg": {"S121–Cl124–Sc23": 94, "O101–Sc23–Cl124": 70, "Cl124–S121–O101": 83, "Sc23–O101–S121": 111}, "imaginary_wavenumber_per_cm": 175, "stiff_vibrations_per_cm": [1330], "bonded_neighbours_Å": {"Sc23": "O100 2.01, O74 2.04, O104 2.08, O101 2.12, O83 2.22, Cl124 2.81", "O101": "Sc23 2.12, Sc33 2.14, Sc27 2.16", "S121": "O123 1.44, O122 1.45, Cl124 2.08, Cl125 2.08", "Cl124": "S121 2.08, Sc23 2.81"}, "bader_charges_e": {"Sc23": 2.07, "O101": -1.31, "S121": 2.87, "Cl124": -0.21, "sum over the atoms from the gas": -0.19}, "gap_eV": {"r²SCAN+rVV10": 2.07, "HSE06-D3(BJ)": 3.14}, "dipole_e_Å": -0.04, "other_bonds_since_the_reactants": "Sc27–O122 and Sc33–O123 formed"}, {"state": "intermediate 1", "is": "a minimum", "energy_eV": -0.72, "lengths_Å": {"Cl124–Sc23": 2.67, "S121–O101": 1.71, "S121–Cl124": 2.15, "O101–Sc23": 2.2}, "other_bonds_since_the_reactants": "Sc27–S121, Sc27–O122, Sc33–S121 and Sc33–O123 formed"}, {"state": "saddle 2", "is": "a saddle", "energy_eV": -0.4, "lengths_Å": {"Cl124–Sc23": 2.54, "S121–O101": 1.62, "S121–Cl124": 2.57, "O101–Sc23": 2.23}, "angles_deg": {"S121–Cl124–Sc23": 84, "O101–Sc23–Cl124": 71, "Cl124–S121–O101": 79, "Sc23–O101–S121": 125}, "imaginary_wavenumber_per_cm": 119, "bonded_neighbours_Å": {"Sc23": "O100 1.93, O104 2.06, O74 2.12, O83 2.23, O101 2.23, Cl124 2.54", "O101": "S121 1.62, Sc23 2.23, Sc33 2.31, Sc27 2.48", "S121": "O122 1.46, O123 1.47, O101 1.62, Cl125 2.15, Sc33 2.99, Sc27 3.11", "Cl124": "Sc23 2.54"}, "bader_charges_e": {"Sc23": 2.08, "O101": -1.33, "S121": 3.12, "Cl124": -0.54, "sum over the atoms from the gas": -0.31}, "gap_eV": {"r²SCAN+rVV10": 1.84, "HSE06-D3(BJ)": 2.74}, "dipole_e_Å": -0.66, "other_bonds_since_the_reactants": "Sc27–S121, Sc27–O122, Sc33–S121 and Sc33–O123 formed"}, {"state": "the path's end", "is": "a minimum", "energy_eV": -3.3, "lengths_Å": {"Cl124–Sc23": 4.26, "S121–O101": 1.53, "S121–Cl124": 4.04, "O101–Sc23": 2.39}, "stiff_vibrations_per_cm": [1401], "bonded_neighbours_Å": {"Sc23": "O100 1.93, O74 2.04, O104 2.06, O83 2.15, O101 2.39, Cl125 3.03", "O101": "S121 1.53, Sc23 2.39, Sc27 2.39, Sc33 2.48", "S121": "O122 1.42, O123 1.44, O101 1.53, Cl125 2.06, Sc33 3.00", "Cl124": "Sc27 2.67, Sc22 2.79, Sc48 2.82"}, "bader_charges_e": {"Sc23": 2.06, "O101": -1.44, "S121": 3.53, "Cl124": -0.77, "sum over the atoms from the gas": -0.19}, "gap_eV": {"r²SCAN+rVV10": 3.61, "HSE06-D3(BJ)": 4.71}, "dipole_e_Å": -0.38, "other_bonds_since_the_reactants": "Sc22–Cl124, Sc23–Cl125, Sc27–Cl124, Sc33–S121, Sc33–O123 and Sc48–Cl124 formed"}]}, "structures": {"about": "Positions in Å of the reacting groups and the atoms that hold them, with the vacuum along +z. The minima and saddles are r²SCAN+rVV10's. The slab is periodic in its plane, so two bonded atoms may be printed a cell apart.", "the path's start": "Sc22 15.61 10.61 12.67; Sc23 18.86 11.12 12.77; Sc27 17.44 14.05 12.59; Sc33 21.01 14.16 12.78; Sc48 13.55 13.85 12.31; O74 19.24 11.01 10.78; O83 17.02 12.06 11.99; O100 17.41 9.78 13.26; O101 19.23 13.14 13.15; O104 20.63 10.07 13.17; S121 17.71 13.34 15.92; O122 16.79 13.44 14.82; O123 18.75 14.27 16.12; Cl124 18.45 11.46 15.91; Cl125 16.55 13.28 17.57", "saddle 1": "Sc22 15.60 10.60 12.67; Sc23 18.85 11.06 12.78; Sc27 17.41 14.07 12.60; Sc33 21.05 14.18 12.84; Sc48 13.55 13.85 12.31; O74 19.23 11.01 10.78; O83 17.02 12.07 12.03; O100 17.40 9.75 13.25; O101 19.24 13.10 13.20; O104 20.64 10.04 13.13; S121 18.97 13.52 15.40; O122 17.64 13.93 14.97; O123 20.24 14.17 15.25; Cl124 19.09 11.46 15.56; Cl125 18.71 13.77 17.45", "saddle 2": "Sc22 15.62 10.59 12.68; Sc23 18.82 10.94 12.89; Sc27 17.29 14.13 12.67; Sc33 21.20 14.24 12.85; Sc48 13.56 13.83 12.32; O74 19.24 11.02 10.82; O83 17.08 12.10 12.12; O100 17.40 9.63 13.07; O101 19.35 13.03 13.50; O104 20.64 10.03 13.16; S121 19.25 13.59 15.02; O122 18.01 14.35 14.95; O123 20.56 14.25 15.01; Cl124 18.02 11.35 15.27; Cl125 19.40 13.23 17.14", "the path's end": "Sc22 15.58 10.70 12.81; Sc23 18.82 10.96 12.80; Sc27 17.09 14.08 12.63; Sc33 21.24 14.25 12.81; Sc48 13.62 13.77 12.41; O74 19.25 10.99 10.81; O83 17.14 12.05 12.03; O100 17.41 9.74 13.30; O101 19.12 13.21 13.55; O104 20.65 10.07 13.14; S121 19.39 13.47 15.03; O122 18.40 14.27 15.65; O123 20.79 13.79 15.15; Cl124 15.43 12.98 14.41; Cl125 19.16 11.55 15.76"}, "run_times": ["search for a molecule's low forms with the learned potential OrbMol-v2 (5 atoms): 14 s on 8 vCPUs (AMD EPYC).", "search for the step's paths with the learned potential PET-MAD and D3(BJ) (125 atoms): 8,535 s on 16 vCPUs (Intel Xeon).", "r²SCAN+rVV10 relaxation, with the learned potential PET-MAD choosing the steps, 9 runs (120 to 125 atoms): 44 to 192 s each on 16 vCPUs (AMD EPYC, Intel Xeon).", "r²SCAN+rVV10 single point, with a search for lower electronic states, 14 runs (120 to 125 atoms): 110 to 219 s each on 16 vCPUs (AMD EPYC, AMD EPYC 9755, Intel Xeon, Intel Xeon 6975P-C).", "r²SCAN+rVV10 relaxation of a molecule in the DFT code, with the learned potential PET-MAD choosing the steps (5 atoms): 28 s on 8 vCPUs (AMD EPYC).", "r²SCAN+rVV10 single point of a molecule in the DFT code, with a search for lower electronic states (5 atoms): 22 s on 8 vCPUs (AMD EPYC).", "r²SCAN+rVV10 search for saddles and their ends in the DFT code, with the learned potential PET-MAD choosing the steps (125 atoms): 5,158 s on 16 vCPUs (Intel Xeon).", "search for the lowest product with the learned potential PET-MAD and D3(BJ) (125 atoms): 532 s on 16 vCPUs (AMD EPYC).", "rev-vdW-DF2 single point, with a search for lower electronic states, 2 runs (120 to 125 atoms): 46 to 64 s each on 16 vCPUs (AMD EPYC).", "RPBE single point, with a search for lower electronic states, 2 runs (120 to 125 atoms): 34 to 105 s each on 16 vCPUs (AMD EPYC).", "HSE06-D3(BJ) single point, with a search for lower electronic states, 2 runs (120 to 125 atoms): 20 to 24 s each on one H100.", "ωB97M-V single point, with a search for lower electronic states, 2 runs (120 to 125 atoms): 37 to 57 s each on one H100.", "rev-vdW-DF2 single point of a molecule in the DFT code, with a search for lower electronic states (5 atoms): 23 s on 8 vCPUs (AMD EPYC).", "RPBE single point of a molecule in the DFT code, with a search for lower electronic states (5 atoms): 12 s on 8 vCPUs (AMD EPYC).", "HSE06-D3(BJ) single point of a molecule in the DFT code, with a search for lower electronic states (5 atoms): 20 s on 8 vCPUs (AMD EPYC).", "ωB97M-V single point of a molecule in the DFT code, with a search for lower electronic states (5 atoms): 39 s on 8 vCPUs (AMD EPYC).", "rev-vdW-DF2 single points on 4 structures in the DFT code, with a search for lower electronic states (125 atoms): 401 s on 16 vCPUs (AMD EPYC 9755).", "RPBE single points on 4 structures in the DFT code, with a search for lower electronic states (125 atoms): 311 s on 16 vCPUs (AMD EPYC 9755).", "HSE06-D3(BJ) single points on 4 structures in the DFT code, with a search for lower electronic states (125 atoms): 89 s on one H100.", "ωB97M-V single points on 4 structures in the DFT code, with a search for lower electronic states (125 atoms): 181 s on one H100.", "r²SCAN+rVV10 force constants by finite differences in the DFT code, 5 runs (120 to 125 atoms): 380 to 1,667 s each on 16 vCPUs (AMD EPYC, Intel Xeon).", "r²SCAN+rVV10 force constants by finite differences in the DFT code (5 atoms): 74 s on 8 vCPUs (AMD EPYC)."]}